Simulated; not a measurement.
{"formula": "K2Cu5(OH)4Cl8·2H2O", "space_group": "Pc", "property": "a calculation that gave no result", "of": {"calculation": "Bader's analysis"}, "method": {"name": "Bader's analysis, for the crystal as relaxed in r²SCAN+U (U = 3 eV on Cu)", "program": "dft"}, "notes": ["The remaining notes are on the crystal's structure and ground state.", "In our tests on five chlorides and bromides, the gap in r²SCAN with a U was up to 1.5 eV too narrow.", "r²SCAN+U can choose the wrong magnetic order, or give one to a crystal that really has none."], "structure": {"cell": {"a": 11.639, "b": 6.524, "c": 11.753, "beta": 91.4}, "sites": [["K", "2a", 0, 0.1392, 0], ["K", "2a", 0.1636, 0.3547, 0.6341], ["Cu", "2a", 0.3692, 0.2417, 0.0105], ["Cu", "2a", 0.5731, 0.0918, 0.5526], ["Cu", "2a", 0.5859, 0.2533, 0.8129], ["Cu", "2a", 0.5983, 0.4082, 0.073], ["Cu", "2a", 0.8022, 0.2636, 0.6178], ["O", "2a", 0.0188, 0.3513, 0.2125], ["O", "2a", 0.1554, 0.1462, 0.4], ["O", "2a", 0.4969, 0.3894, 0.9312], ["O", "2a", 0.5044, 0.1643, 0.1075], ["O", "2a", 0.6671, 0.3365, 0.5187], ["O", "2a", 0.6717, 0.1121, 0.6948], ["H", "2a", 0.047, 0.2472, 0.265], ["H", "2a", 0.1826, 0.2848, 0.3872], ["H", "2a", 0.2171, 0.0623, 0.3723], ["H", "2a", 0.4693, 0.479, 0.4026], ["H", "2a", 0.4818, 0.1509, 0.1863], ["H", "2a", 0.6906, 0.3495, 0.4402], ["H", "2a", 0.7012, 0.0173, 0.2246], ["H", "2a", 0.9467, 0.3939, 0.2439], ["Cl", "2a", 0.2285, 0.3742, 0.9001], ["Cl", "2a", 0.2504, 0.1214, 0.1401], ["Cl", "2a", 0.4473, 0.3474, 0.6778], ["Cl", "2a", 0.4565, 0.1054, 0.3925], ["Cl", "2a", 0.7137, 0.3955, 0.2345], ["Cl", "2a", 0.7218, 0.1557, 0.9483], ["Cl", "2a", 0.9218, 0.3741, 0.4853], ["Cl", "2a", 0.9389, 0.1328, 0.7303]], "relaxed_in": "r²SCAN+U (U = 3 eV on Cu)", "starting_structure": "a measured one from the Crystallography Open Database"}, "ground_state": {"method": "r²SCAN+U", "program": "dft", "energy_above_hull_meV_per_atom": 1, "magnetic_order": "ferrimagnetic"}, "notes_on_the_results": {"notes": ["The DFT code has no result, since this run didn't finish.", "The remaining notes are on the crystal's structure and ground state.", "The crystal's relaxation began in space group P2_1/c with 58 atoms in the primitive cell, and didn't keep that symmetry."]}, "run_times": {"this_calculation": ["r²SCAN+U single point with Bader charges, stopped by an error, 2 runs (58 atoms, 54 k-points, spin-polarised): 9.8 to 10 min each on 16 vCPUs (AMD EPYC).", "r²SCAN+U single point with Bader charges, stopped by an error (58 atoms, 54 k-points, spin-polarised): 14 min on 32 vCPUs (Intel Xeon).", "Together these used 13 vCPU-hours."]}}